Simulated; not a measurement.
{"formula": "Cs2Sb2OF10", "space_group": "P2/c", "property": "effective masses", "method": {"name": "r²SCAN without spin–orbit coupling or phonons, as the bare bands' conductivity masses, averaged over each edge's carriers at 300 K", "program": "The DFT code and BoltzTraP2 26.3.1", "known_error": "We have no test on bands as narrow as its holes', whose masses depend strongly on the functional, and whose real carriers often hop as small polarons, while in our tests the electrons' masses of 12 semiconductors were 8% off HSE06's."}, "notes": ["A carrier's mass is the harmonic mean over directions.", "The distance to the next band is the least at one k-point, among the states within 0.1 eV of the edge.", "A density-of-states mass gives the effective density of states at 300 K, and can lie under the conductivity mass where a band isn't parabolic.", "Values are capped at 50 mₑ. A heavier mass is only rough, and the interpolation's noise can make it far too light.", "Coordinates of k are in the reciprocal axes of the conventional cell.", "The remaining notes are on the crystal's structure and ground state.", "The gap of a halide in r²SCAN is typically 25 to 35% too narrow, by our tests."], "values": {"electron_mass_mₑ": 0.91, "electron_masses_by_direction_mₑ": {"at 25° from the normal to the bc plane": 0.8, "along b": 0.95, "along [10−1]": 1.0}, "electron_density_of_states_mass_mₑ": 0.88, "effective_density_of_conduction_states_at_300_K_per_cm3": 2.1e+19, "conduction_bottom_at": "Γ", "distance_to_the_next_conduction_band_eV": 0.22, "hole_mass_mₑ": "over 50", "hole_masses_by_direction_mₑ": {"at 11° from a": "over 50", "at 11° from the normal to the ab plane": "over 50", "along b": "over 50"}, "hole_density_of_states_mass_mₑ": 22, "effective_density_of_valence_states_at_300_K_per_cm3": 2.6e+21, "valence_top_at": "zone-boundary point k = (0, 0.5, 0)", "distance_to_the_next_valence_band_eV": 0.0}, "structure": {"cell": {"a": 7.474, "b": 5.232, "c": 13.978, "beta": 100.27}, "sites": [["Cs", "4g", 0.2624, 0.1041, 0.0908], ["Sb", "4g", 0.2075, 0.4861, 0.8327], ["O", "2e", 0, 0.3649, 0.25], ["F", "4g", 0.082, 0.1849, 0.8595], ["F", "4g", 0.142, 0.3638, 0.4467], ["F", "4g", 0.2909, 0.3417, 0.7237], ["F", "4g", 0.3467, 0.2161, 0.3177], ["F", "4g", 0.4171, 0.3475, 0.9141]], "relaxed_in": "r²SCAN", "starting_structure": "a calculated one from the Materials Project"}, "ground_state": {"method": "r²SCAN", "program": "dft", "energy_above_hull_meV_per_atom": 0, "magnetic_order": "none"}, "notes_on_the_results": {"notes": ["Holes, whose edge lies at the zone-boundary point k = (0, 0.5, 0): 54 mₑ at 11° from a, 110 at 11° from the normal to the ab plane and 290 along b, with a harmonic mean of 97. Their density-of-states mass, with all bands and valleys, is 21.8 mₑ. At the edge's own wavevector, the next band lies 0.03 eV lower. Among the states within 0.1 eV of the edge, that vertical distance falls to zero."]}, "run_times": {"this_property": ["r²SCAN single point with band energies, 6 runs (30 atoms, 18 k-points): from 8 s (bands at 12 k-points) to 2.2 min (bands at 320 k-points) on 16 vCPUs (AMD EPYC), summing to 6.0 min.", "r²SCAN single point with band energies (30 atoms, 18 k-points, bands at 1 k-point): 15 s on 4 vCPUs (AMD EPYC).", "BoltzTraP2, band interpolation and Boltzmann transport (30 atoms, 6 bands, 291 irreducible k-points): 11 s on 4 vCPUs (AMD EPYC).", "Together these used 98 vCPU-minutes."]}}